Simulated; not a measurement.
{"step": "HCOOH* → HCO* + OH*", "covered_by": "N(CH3)2*, 3 in the cell, or 2.7 a nm²", "face": "Mo(110)", "about": "Part of a network of reactions for the thermal atomic layer deposition of Mo on itself. The slab was cut from the crystal at rev-vdW-DF2's lattice (a = 3.149 Å), and is 6.7 Å thick, with its lowest 50% of atoms held. In rev-vdW-DF2's tests of this slab with Cl, CO and an adatom, a finer k-mesh than the energies' moved an energy of adsorption by up to 0.03 eV (1.5%), a wider cell (where the site was the same) by 0.02 eV (0.8%), and more held layers by 0.02 eV (0.9%), where the percentages are of those energies' mean size. ", "method": "Plane-wave PAW DFT in our DFT code. rev-vdW-DF2 made the structures and vibrations, from starts that learned potentials proposed, and r²SCAN+rVV10, optB88-vdW and RPBE are single points on those structures. optB88-vdW is close kin to rev-vdW-DF2, so their agreement shows little. RPBE has no dispersion, so it binds large fragments too weakly, to the slab and to each other. A star marks what is adsorbed. Energies are electronic, with no zero-point energy unless they say so. PET-MAD ran with D3 dispersion. The slab is Mo64, with its lowest 32 atoms held, in a cell of 1.12 nm² by 22.5 Å, with a dipole correction. Its k-mesh is 2×2 shifted for structures and 3×3 for energies, which are extrapolated from a Gaussian smearing of 0.2 eV. Each energy had a search for lower electronic states. rev-vdW-DF2's also tested for a magnet, and the other methods have spin only where it found one. In a bond or a structure the slab's atoms are marked (s) and the layer's (l), and z is from the slab's highest atom under the layer alone. Atoms count as bonded within 1.22 times the sum of their covalent radii plus 0.1 Å, and hollows of different stacking aren't told apart. Wavenumbers are with the slab held still, so by the reduced mass the stretch of a bond to one of its atoms is too low, by up to about half where that atom is much the lighter. The layer is held still too, so the stretch of a heavy atom's bond to one of its light atoms can be several times too low. The layer's copies are spectators, and whatever the equation names is added to them. Every structure has that same count, which stay whole on the slab but are arranged anew, and its energy is taken against the layer alone, as its own search arranged it, which needn't be the lowest way. What is added can squeeze the spectators into the rest of a small cell, which can cost more than on a wide face at this coverage. Only a metal atom that is added, bare or in a complex, may bond to spectators, and not if one of its ligands is their like. Any other bond to one counts as another species, and so as another step. Whether such a layer would form, or last at a process's temperature, isn't tested here. Each reactant and product is at its lowest found, in a cell of its own with the whole layer.", "the_layer_alone_in_rev-vdW-DF2": {"copies_by_their_bonds": {"N to 2 Mo": 3}}, "search": "The learned potential PET-MAD began 18 scans and 40 guesses with the bonds half made, tried tops in 64 further arrangements of the spectators, and refined the lowest. DFT tried 3 of its lowest paths, and a lower one may exist. Moves between sites, of the spectators too, are taken to be faster than the step.", "known_errors": ["Against 15 barriers of small molecules on Ru, Rh, Ir and NiAl, derived from measurements (three are those of functionals that match molecular beams, one of them RPBE), the mean absolute error was 0.41 eV (46% of the mean size) in rev-vdW-DF2, 0.50 (55%) in r²SCAN+rVV10, 0.35 (39%) in optB88-vdW and 0.16 (18%) in RPBE. On average rev-vdW-DF2 put the 7 from the gas 0.56 eV (77%) too low, the 5 splittings on the surface 0.29 eV (31%) too low and the 3 recombinations 0.28 eV (22%) too high. In rev-vdW-DF2, 29 differences between them of over 0.2 eV (0.87 on average) were 58% off, and 86% had the right sign. So rev-vdW-DF2 missed our pass mark (0.2 eV and 25%, with differences under 50% off and 85% right in sign). RPBE met it. Trends between faces are barely tested. No measured case had a halogen, a precursor or a large ligand, or was on Mo or a silicide.", "That check is of clean faces. Among spectators only two values were checked, water's binding among O on Ru and CO's barrier to burning among O on Rh (with 0.44 of a layer, against the measured 0.5), and the mean absolute error was 0.18 eV (20% of the mean size) in rev-vdW-DF2, 0.33 (37%) in r²SCAN+rVV10, 0.18 (21%) in optB88-vdW and 0.27 (30%) in RPBE. These are too few for a pass.", "A lower arrangement may exist. A fragment that is no step's reactant has seldom had such a start.", "Of 161 random states and tops on covered faces, a search twice as long from another seed found one lower by over 0.1 eV for 29 (18%), by 1.12 eV at most, and only a higher one for 25. It found one for 1 of the 2 that had none.", "In 14 random cases with no spin in the narrower cells, VASP's r²SCAN+rVV10 gave the saddles' heights over their two ends within 0.008 eV of this program's on average (1.0% of their mean size), and 0.04 eV at worst."], "outcome": "The top is a saddle that was converged on DFT's forces, with a negative curvature along its mode. DFT relaxations from its two sides gave the structures before and after it. Those could stop at 0.05 eV/Å, so either may be a shelf and no true minimum.", "top_above_the_reactants_eV": {"covered": {"rev-vdW-DF2": 0.17, "r²SCAN+rVV10": 0.18, "optB88-vdW": 0.14, "RPBE": 0.16, "range": "0.04 eV, 25% of their mean size (0.04 eV without RPBE)"}, "clean": {"rev-vdW-DF2": 0.25, "r²SCAN+rVV10": 0.28, "optB88-vdW": 0.22, "RPBE": 0.21}}, "top_above_the_free_molecule_eV": {"covered": {"rev-vdW-DF2": -1.4, "r²SCAN+rVV10": -1.64, "optB88-vdW": -1.48, "RPBE": -0.28, "range": "1.36 eV, 113% of their mean size (0.24 eV without RPBE)", "signs": "agree"}, "clean": {"rev-vdW-DF2": -1.44, "r²SCAN+rVV10": -1.65, "optB88-vdW": -1.5, "RPBE": -0.46}}, "top_above_the_products_eV": {"covered": {"rev-vdW-DF2": 1.77, "r²SCAN+rVV10": 1.87, "optB88-vdW": 1.74, "RPBE": 1.69, "range": "0.18 eV, 10% of their mean size (0.13 eV without RPBE)"}, "clean": {"rev-vdW-DF2": 1.75, "r²SCAN+rVV10": 1.91, "optB88-vdW": 1.72, "RPBE": 1.6}}, "reaction_energy_eV": {"covered": {"rev-vdW-DF2": -1.6, "r²SCAN+rVV10": -1.69, "optB88-vdW": -1.6, "RPBE": -1.53, "range": "0.16 eV, 10% of their mean size (0.09 eV without RPBE)", "signs": "agree"}, "clean": {"rev-vdW-DF2": -1.5, "r²SCAN+rVV10": -1.63, "optB88-vdW": -1.49, "RPBE": -1.39}}, "rise_of_the_top_from_the_clean_face_eV": {"rev-vdW-DF2": 0.04, "r²SCAN+rVV10": 0.01, "optB88-vdW": 0.03, "RPBE": 0.18, "range": "0.17 eV, of values near zero (0.03 eV without RPBE)", "signs": "too near zero to tell"}, "rates": {"about": "By transition-state theory, at kT/h over the highest in free energy of the top and the two sides, with no tunnelling, diffusion or count of equivalent paths. Where two fragments meet, a constant is per site, and is to be multiplied by both coverages. The adsorbate's atoms vibrate harmonically on a rigid slab, with imaginary modes and those under 50 cm⁻¹ raised to that, which understates the entropy of what is loosely bound. They leave out the layer's own vibrations and the entropy of its arrangements.", "°C": [200, 300, 400], "forward": {"rev-vdW-DF2_zero_point_change_to_the_top_eV": -0.06, "rev-vdW-DF2_prefactor_over_the_top_at_300_°C_per_s": "1.0e+13", "log10_rate_constant_per_s": {"rev-vdW-DF2": [11.7, 12.0, 12.2], "r²SCAN+rVV10": [11.6, 11.9, 12.1], "optB88-vdW": [12.0, 12.2, 12.4], "RPBE": [11.9, 12.1, 12.3], "range": [0.4, 0.3, 0.3], "range_without_RPBE": [0.4, 0.3, 0.3]}}, "backward": {"rev-vdW-DF2_zero_point_change_to_the_top_eV": 0.03, "rev-vdW-DF2_prefactor_over_the_top_at_300_°C_per_s": "6.5e+12", "log10_rate_constant_per_s": {"rev-vdW-DF2": [-6.4, -3.0, -0.7], "r²SCAN+rVV10": [-7.5, -3.9, -1.4], "optB88-vdW": [-6.1, -2.8, -0.5], "RPBE": [-5.5, -2.3, -0.1], "range": [2.0, 1.6, 1.3], "range_without_RPBE": [1.4, 1.1, 0.9]}}, "from_the_gas": {"about": "Of an ideal gas that is trapped at every collision, and then either leaves or takes this step, on 15 sites a nm². It assumes a free way to where the path begins, which may be a ready hole in the layer, so the real chance may be orders of magnitude lower.", "collisions_per_site_and_s_at_10_Pa": [12000.0, 11000.0, 10000.0], "log10_chance_per_collision_if_the_way_in_is_free": {"rev-vdW-DF2": [0.0, 0.0, 0.0], "r²SCAN+rVV10": [0.0, 0.0, 0.0], "optB88-vdW": [0.0, 0.0, 0.0], "RPBE": [-1.7, -2.1, -2.4], "range": [1.7, 2.1, 2.4], "range_without_RPBE": [0.0, 0.0, 0.0]}}}, "in_rev-vdW-DF2": {"apart": {"HCOOH*": "O to 2 Mo; C to 1 Mo; O to 1 Mo", "HCO*": "C to 3 Mo; O to 2 Mo", "OH*": "O to 3 Mo"}, "along_the_path": {"before": {"eV_against_the_top_on_the_structures_mesh": -0.17, "parting_C2–O4_Å": 1.49, "bonded": "O to 2 Mo; C to 1 Mo; O to 1 Mo"}, "top": {"eV_against_the_top_on_the_structures_mesh": 0.0, "parting_C2–O4_Å": 1.86, "bonded": "O to 2 Mo; C to 1 Mo; O to 1 Mo"}, "after": {"eV_against_the_top_on_the_structures_mesh": -0.66, "parting_C2–O4_Å": 3.07, "bonded": "O to 2 Mo; C to 2 Mo; O to 1 Mo"}}, "at_the_top": {"bonds_to_the_slab_Å": {"O1–Mo(s)": [2.17, 2.27], "C2–Mo(s)": [2.15], "O4–Mo(s)": [2.11]}, "own_bonds_Å": {"O1–C2": 1.35, "C2–H3": 1.1, "O4–H5": 0.98}, "bader_charge_e": -1.15, "bader_charges_e": {"O1": -1.14, "C2": 0.43, "H3": 0.04, "O4": -1.02, "H5": 0.53}, "work_function_eV": {"the_layer_alone": 3.48, "with_it": 3.41}, "wavenumbers_cm-1": "378i 135 171 234 368 393 429 471 614 775 982 1087 1197 2902 3575", "to_the_nearest_spectators_Å": ["O4–H(l) 2.71", "O1–C(l) 2.80", "H5–H(l) 2.84"], "structure_Å": "O1 0.00 0.00 1.70; C2 -1.22 -0.57 1.77; H3 -1.42 -1.04 2.75; O4 -2.34 0.87 2.12; H5 -1.72 1.55 2.44; Mo(s) 0.96 -1.32 0.13; Mo(s) 0.00 1.20 -0.11; Mo(s) -1.84 -1.41 -0.11; Mo(s) -2.74 1.15 0.07; H(l) -4.23 2.44 3.28; C(l) 2.64 -0.19 2.62; H(l) -0.67 4.16 2.03"}}, "doubts": ["The barrier to getting through the layer from the gas has no estimate here, and may be what limits this step."], "run_times": ["a search for a fragment's layers with the learned potential PET-MAD (136 atoms): 2,316 s on 16 vCPUs (AMD EPYC).", "anneals by molecular dynamics, and relaxations with a learned potential, and not DFT (91 atoms): 99 s on one shared H100.", "relaxations with a learned potential, and not DFT (91 atoms): 2 s on one shared H100.", "rev-vdW-DF2 relaxation of a slab in our DFT code, 5 runs (91 atoms): 76 to 99 s each on 16 vCPUs (AMD EPYC).", "rev-vdW-DF2 single point on a slab in our DFT code, with a search for lower electronic states, 4 runs (91 to 96 atoms): 29 to 574 s each on 16 vCPUs (AMD EPYC, Intel Xeon).", "a search for a fragment's poses with the learned potential PET-MAD (69 atoms): 295 s on 16 vCPUs (AMD EPYC).", "a search for a step's saddles with the learned potential PET-MAD, 2 runs (69 to 96 atoms): 391 to 1,533 s each on 16 vCPUs (AMD EPYC, Intel Xeon).", "a search for a fragment's poses among spectators with the learned potential PET-MAD (96 atoms): 809 s on 16 vCPUs (Intel Xeon).", "rev-vdW-DF2 search for a saddle and its ends in our DFT code, with the learned potential PET-MAD choosing the steps (96 atoms): 1,835 s on 16 vCPUs (Intel Xeon).", "r²SCAN+rVV10 single point on a slab in our DFT code, with a search for lower electronic states, 2 runs (91 to 96 atoms): 158 to 415 s each on 16 vCPUs (AMD EPYC, Intel Xeon).", "optB88-vdW single point on a slab in our DFT code, with a search for lower electronic states, 2 runs (91 to 96 atoms): 63 to 137 s each on 16 vCPUs (AMD EPYC, Intel Xeon).", "RPBE single point on a slab in our DFT code, with a search for lower electronic states, 2 runs (91 to 96 atoms): 36 to 86 s each on 16 vCPUs (AMD EPYC, Intel Xeon).", "rev-vdW-DF2 force constants of an adsorbate by finite differences in our DFT code (96 atoms): 883 s on 16 vCPUs (Intel Xeon)."]}